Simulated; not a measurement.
{"formula": "RbWCl6", "space_group": "C2/c", "property": "band gap", "method": {"name": "HSE06, without phonons or spin–orbit coupling", "program": "dft", "known_error": "In our one test on a magnet of a 4d or 5d metal HSE06's gap was about 2 eV wider than the measured one, and in 44 magnetic insulators of 3d metals it missed by 0.7 eV on average."}, "notes": ["HSE06's band edges were sought on its k-mesh, at points where the ground state's bands lie at or near their edges, and where its own levels pointed to a narrower gap. So a place that symmetry doesn't fix is usually taken from those bands, and is only rough.", "Spin–orbit coupling, which is left out, may change this gap.", "An atomic sphere holds only a third to three quarters of a 4d or 5d ion's spin.", "Coordinates of k are in the reciprocal axes of the conventional cell.", "The remaining notes are on the crystal's structure and ground state.", "The magnetic orders were compared without spin–orbit coupling, which is strong on W, and can change which is lowest.", "r²SCAN+U+rVV10 can choose the wrong magnetic order, or give one to a crystal that really has none.", "A U can give moments to a compound with one d electron that really has none, as it does the metal SrVO₃, and VO₂, whose ions really pair."], "caution": "The crystal's structure or ground state is in some doubt; see the notes after the results.", "structure": {"cell": {"a": 11.672, "b": 6.167, "c": 11.938, "beta": 101.61}, "sites": [["Rb", "4e", 0, 0.0956, 0.25], ["W", "4c", 0.25, 0.25, 0], ["Cl", "8f", 0.0783, 0.4003, 0.8962], ["Cl", "8f", 0.1475, 0.0613, 0.535], ["Cl", "8f", 0.2126, 0.4101, 0.1678]], "relaxed_in": "r²SCAN+U+rVV10 (U = 3 eV on W)", "starting_structure": "a calculated one from the Materials Project"}, "values": {"band_gap_eV": 1.32, "gap_type": "indirect, but nearly direct", "valence_top_at": "near k = (0.46, 0.16, −0.47)", "conduction_bottom_at": "Γ", "least_direct_gap_eV": 1.33, "least_direct_gap_at": "near k = (0.3, 0.18, −0.37)", "band_gap_with_spin_orbit_eV": null, "sizes_of_the_largest_moments_within_atomic_spheres_μB": {"W": 0.6}}, "ground_state": {"method": "r²SCAN+U+rVV10", "program": "dft", "energy_above_hull_meV_per_atom": 0, "band_gap_eV": 1.33, "band_gap_with_spin_orbit_eV": 1.29, "magnetic_order": "antiferromagnetic", "kind_of_order_is_decided_in_this_method": false}, "notes_on_the_results": {"notes": ["HSE06 with spin–orbit coupling isn't set up here for magnets. The change that the coupling makes in r²SCAN+U+rVV10 would leave a gap of 1.27 eV, but what it does to this partly filled shell there needn't hold in HSE06.", "The remaining notes are on the crystal's structure and ground state.", "The magnetic order is undecided, since the lowest states are too close to rank with confidence.", "The gap depends on the order: in r²SCAN+U+rVV10 and on the same k-points, another state, with a net moment of 1.0 μB per formula unit, has a gap that is 0.16 eV narrower.", "The gap in r²SCAN+U+rVV10 may be too narrow, but a U on Mo or W can also open a gap in a crystal that is really a metal."]}, "run_times": {"this_property": ["HSE06 single point with band energies, 2 runs (16 atoms, 24 k-points, spin-polarised): 3.0 min (bands at 5 k-points) and 3.1 min (bands at 8 k-points) on 16 vCPUs (Intel Xeon).", "PBEsol+U single point, 2 runs (16 atoms, 9 k-points, spin-polarised): 15 to 24 s each on 4 vCPUs (Intel Xeon).", "PBEsol+U search for the lowest filling of the orbitals (16 atoms, 9 k-points, spin-polarised, light settings): 2.0 min on 4 vCPUs (Intel Xeon).", "Together these used 1.8 vCPU-hours."]}}